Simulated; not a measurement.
{"formula": "Mg5Zn6", "space_group": "Cmmm", "property": "Bader charges", "method": {"name": "r²SCAN, with Bader's analysis of the density", "program": "our DFT code", "known_error": "In our tests on over 100 crystals, our DFT code's and VASP's mean charges of an element differed by 0.01 e in the median, and by about 0.3 e at most, in perchlorates, where our DFT code's match a calculation with all the electrons."}, "notes": ["Sites are numbered by element in the order of the structure's list, and are given only where an element's atoms differ by 0.05 e or more.", "A Bader charge is not an oxidation state: in a salt it's usually smaller, and in an alloy it also counts how the atoms share the space.", "Our own script averages the atoms' charges, and gives any maximum of the density on a bond between two like atoms of a non-metal or metalloid to those atoms.", "Electrons between the atoms, as in an electride, count as an atom's unless the density has a maximum there."], "structure": {"cell": {"a": 4.338, "b": 28.364, "c": 3.113}, "sites": [["Mg", "2a", 0, 0, 0], ["Mg", "4i", 0, 0.373, 0], ["Mg", "4j", 0, 0.1897, 0.5], ["Zn", "4i", 0, 0.2742, 0], ["Zn", "4j", 0, 0.0896, 0.5], ["Zn", "4j", 0, 0.4565, 0.5]], "relaxed_in": "r²SCAN", "starting_structure": "a calculated one from the Alexandria database"}, "values": {"mean_charges_e": {"Mg": 1.51, "Zn": -1.25}, "charges_of_unlike_sites_e": {"Mg1": 1.57, "Mg2": 1.49, "Mg3": 1.49, "Zn1": -1.51, "Zn2": -1.41, "Zn3": -0.85}, "mean_basin_volumes_Å3": {"Mg": 7.0, "Zn": 26.1}}, "ground_state": {"method": "r²SCAN", "program": "our DFT code", "energy_above_hull_meV_per_atom": 39, "magnetic_order": "none"}, "run_times": {"this_property": ["Our DFT code, r²SCAN single point with Bader charges (11 atoms, 448 k-points): 33 s on 4 vCPUs (AMD EPYC)."]}}